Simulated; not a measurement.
{"step": "Ti(CH3CH(CH3)O)(NH)* + H* → Ti(NH)* + CH3CH(CH3)OH*", "face": "TiN(100)", "about": "Part of a network of reactions for the thermal atomic layer deposition of TiN on itself. The slab was cut from the crystal at rev-vdW-DF2's lattice (a = 4.230 Å), and is 6.4 Å thick, with its lowest 50% of atoms held and N and Ti outermost. In rev-vdW-DF2 it had the lowest surface energy of 6 endings with the film's own formula, of 6 low-index faces that aren't polar, each in its smallest cell. In rev-vdW-DF2's tests of this slab with Cl, CO and an adatom, a finer k-mesh than the energies' moved an energy of adsorption by up to 0.03 eV (1.4%), a wider cell (where the site was the same) by 0.010 eV (0.5%), and more held layers by 0.12 eV (6.2%), where the percentages are of those energies' mean size. Its low work function can bring the program's warning of density in the vacuum, but 7.5 Å more vacuum moved the energies of NH₃, NH₂ and Br by under 0.001 eV (0.1% of their binding). Vibrations are taken on a rigid slab, so by the reduced mass the stretch of a bond to one of its N, other than H's, can be a quarter or more too low.", "method": "Plane-wave PAW DFT in our DFT code. rev-vdW-DF2 made the structures and vibrations, from starts that learned potentials proposed, and r²SCAN+rVV10, optB88-vdW and RPBE are single points on those structures. optB88-vdW is close kin to rev-vdW-DF2, so their agreement shows little, and RPBE has no dispersion, so it binds large fragments too weakly. A star marks what is adsorbed. Each fragment is alone in its cell on a clean face, where a film that grows is crowded and rough. Energies are electronic, with no zero-point energy unless they say so. The slab is Ti48N48, with its lowest 48 atoms held, in a cell of 1.07 nm² by 25 Å, with a dipole correction. Its k-mesh is 2×2 shifted for structures and 3×3 for energies, which are extrapolated from a Gaussian smearing of 0.2 eV. Each energy had a search for lower electronic states. rev-vdW-DF2's also tested for a magnet, and the other methods have spin only where it found one. Wavenumbers are with the slab held still, so by the reduced mass the stretch of a bond to one of its atoms is too low, by up to about half where that atom is much the lighter. Reactants and products are each at their lowest found, and apart, from runs that aren't among those timed here. Atoms count as bonded within 1.22 times the sum of their covalent radii plus 0.1 Å, and hollows of different stacking aren't told apart.", "search": "The learned potential PET-MAD began 36 scans and 80 guesses with the bonds half made, and refined the lowest. Another learned potential climbed from 32 copies of the lowest tops. DFT tried 2 of the lowest paths, and a lower one may exist. Moves between sites and conformers are taken to be faster than the step. One calculator jumped between all these structures, which is the likely cause of any warning on its trajectory's energy.", "known_errors": ["Against 15 barriers of small molecules on Ru, Rh, Ir and NiAl, derived from measurements (three are those of functionals that match molecular beams, one of them RPBE), the mean absolute error was 0.41 eV (46% of the mean size) in rev-vdW-DF2, 0.50 (55%) in r²SCAN+rVV10, 0.35 (39%) in optB88-vdW and 0.16 (18%) in RPBE. On average rev-vdW-DF2 put the 7 from the gas 0.56 eV (77%) too low, the 5 splittings on the surface 0.29 eV (31%) too low and the 3 recombinations 0.28 eV (22%) too high. In rev-vdW-DF2, 29 differences between them of over 0.2 eV (0.87 on average) were 58% off, and 86% had the right sign. So rev-vdW-DF2 missed our pass mark (0.2 eV and 25%, with differences under 50% off and 85% right in sign). RPBE met it. Trends between faces are barely tested. No measured case had a halogen, a precursor or a large ligand, or was on Mo or a silicide.", "In all 26 whole reactions that were checked against tabulated enthalpies (of metal halides, carbonyls and RuO₄), all four methods put the way from the gaseous precursor to the film too far uphill, by a mean 1.6 to 1.9 eV a molecule (47% to 57% of the mean size). Their spread doesn't show this error, and how it's shared among the steps is unknown.", "A random 162 steps were searched again on PET-MAD alone, about three times as hard and from another seed. In rev-vdW-DF2 its top was over 0.1 eV lower (about 14% of a typical barrier) in 24, and that much higher in 11. Only 10 of the lower ones were converged saddles that lead to the products, and those were at most 0.5 eV lower.", "As a test of the program alone, VASP made r²SCAN+rVV10 single points on the same structures for 1099 steps of smaller fragments without spin. Its barriers differed from our DFT code's by a mean 0.004 eV (0.6% of their mean size), and by at most 0.03."], "outcome": "The top is a saddle that was converged on DFT's forces, with a negative curvature along its mode. DFT relaxations from its two sides gave the structures before and after it. Those could stop at 0.05 eV/Å, so either may be a shelf and no true minimum. It's the highest point of a path of several stages, not all of which DFT followed.", "top_above_the_reactants_eV": {"rev-vdW-DF2": 2.04, "r²SCAN+rVV10": 2.39, "optB88-vdW": 2.17, "RPBE": 1.86, "range": "0.53 eV, 25% of their mean size (0.35 eV without RPBE)"}, "reaction_energy_eV": {"rev-vdW-DF2": 1.83, "r²SCAN+rVV10": 2.17, "optB88-vdW": 1.97, "RPBE": 1.72, "range": "0.45 eV, 23% of their mean size (0.34 eV without RPBE)", "signs": "agree"}, "rates": {"about": "By transition-state theory, at kT/h over the highest in free energy of the top and the two sides, with no tunnelling, diffusion or count of equivalent paths. Where two fragments meet, a constant is per site, and is to be multiplied by both coverages. The adsorbate's atoms vibrate harmonically on a rigid slab, with imaginary modes and those under 50 cm⁻¹ raised to that, which understates the entropy of what is loosely bound.", "°C": [200, 300, 400], "forward": {"rev-vdW-DF2_zero_point_change_to_the_top_eV": 0.11, "rev-vdW-DF2_prefactor_over_the_top_at_300_°C_per_s": "4.6e+13", "log10_rate_constant_per_s": {"rev-vdW-DF2": [-9.3, -5.2, -2.4], "r²SCAN+rVV10": [-13.0, -8.3, -5.0], "optB88-vdW": [-10.6, -6.3, -3.3], "RPBE": [-7.4, -3.6, -1.0], "range": [5.6, 4.7, 4.0], "range_without_RPBE": [3.7, 3.1, 2.6]}}, "backward": {"rev-vdW-DF2_zero_point_change_to_the_top_eV": -0.03, "rev-vdW-DF2_prefactor_over_the_top_at_300_°C_per_s": "4.9e+12", "log10_rate_constant_per_s": {"rev-vdW-DF2": [10.7, 11.1, 11.4], "r²SCAN+rVV10": [10.6, 11.0, 11.3], "optB88-vdW": [10.9, 11.3, 11.5], "RPBE": [11.4, 11.7, 11.8], "range": [0.8, 0.7, 0.5], "range_without_RPBE": [0.3, 0.3, 0.2]}}}, "in_rev-vdW-DF2": {"apart": {"Ti(CH3CH(CH3)O)(NH)*": "Ti to 1 N and 4 Ti; O to 1 Ti; N to 1 Ti", "H*": "H to 1 Ti", "Ti(NH)*": "Ti to 1 N and 4 Ti; N to 1 Ti", "CH3CH(CH3)OH*": "O to 1 Ti"}, "along_the_path": {"before": {"eV_against_the_top_on_the_structures_mesh": -0.91, "parting_Ti1–O12_Å": 2.13, "forming_O12–H15_Å": 1.04, "bonded": "Ti to 1 N and 4 Ti; N to 1 Ti"}, "top": {"eV_against_the_top_on_the_structures_mesh": 0.0, "parting_Ti1–O12_Å": 3.39, "forming_O12–H15_Å": 0.98, "bonded": "Ti to 1 N and 4 Ti; N to 1 Ti"}, "after": {"eV_against_the_top_on_the_structures_mesh": -0.34, "parting_Ti1–O12_Å": 4.6, "forming_O12–H15_Å": 0.98, "bonded": "Ti to 1 N and 4 Ti; O to 1 Ti; N to 1 Ti"}}, "at_the_top": {"bonds_to_the_slab_Å": {"Ti1–N(s)": [1.91], "Ti1–Ti(s)": [2.82, 2.95, 3.04, 3.1], "N13–Ti(s)": [2.07]}, "own_bonds_Å": {"C2–C6": 1.52, "C6–C8": 1.52, "C6–O12": 1.45, "Ti1–N13": 1.8}, "bader_charge_e": -0.08, "bader_charges_e": {"Ti1": 1.01, "C2": 0.02, "C6": 0.47, "C8": 0.03, "O12": -1.12, "N13": -1.34}, "work_function_eV": {"clean": 3.17, "with_it": 2.77}, "d_band_centre_of_the_bonded_atoms_when_clean_eV": 0.79, "largest_move_of_a_slab_atom_Å": 0.21, "wavenumbers_cm-1": "94i 39 46 49 89 96 122 132 143 225 229 266 299 335 360 421 464 473 481 739 799 904 913 924 1041 1099 1146 1201 1313 1335 1356 1367 1424 1427 1441 1447 2878 2930 2936 2996 3002 3008 3023 3430 3450", "structure_Å": "Ti1 0.00 0.00 1.95; C2 3.84 3.48 3.81; H3 4.52 3.81 3.01; H4 2.93 4.11 3.76; H5 4.33 3.66 4.78; C6 3.50 2.01 3.64; H7 2.81 1.69 4.44; C8 4.73 1.12 3.66; H9 5.44 1.44 2.87; H10 4.46 0.07 3.48; H11 5.24 1.19 4.63; O12 2.86 1.79 2.36; N13 -1.75 -0.40 2.10; H14 -2.51 -0.51 2.78; H15 2.06 2.36 2.26; Ti(s) 2.27 0.39 -0.13; Ti(s) -2.03 -0.47 0.05; Ti(s) 0.54 -2.20 -0.08; Ti(s) -0.33 2.12 -0.08; N(s) 0.12 -0.03 0.04"}}, "run_times": ["a search for a fragment's poses with the learned potential PET-MAD (110 atoms): 885 s on 16 vCPUs (Intel Xeon).", "a search for a step's saddles with the learned potential PET-MAD (111 atoms): 7,796 s on 16 vCPUs (Intel Xeon).", "rev-vdW-DF2 search for a saddle and its ends in our DFT code, with the learned potential PET-MAD choosing the steps (111 atoms): 2,521 s on 16 vCPUs (Intel Xeon).", "rev-vdW-DF2 relaxation of a slab in our DFT code (96 atoms): 72 s on 16 vCPUs (Intel Xeon).", "rev-vdW-DF2 single point on a slab in our DFT code, with a search for lower electronic states, 3 runs (96 to 111 atoms): 53 to 517 s each on 16 vCPUs (AMD EPYC, Intel Xeon).", "r²SCAN+rVV10 single point on a slab in our DFT code, with a search for lower electronic states, 2 runs (96 to 111 atoms): 141 to 299 s each on 16 vCPUs (AMD EPYC).", "optB88-vdW single point on a slab in our DFT code, with a search for lower electronic states, 2 runs (96 to 111 atoms): 53 to 188 s each on 16 vCPUs (AMD EPYC, Intel Xeon).", "RPBE single point on a slab in our DFT code, with a search for lower electronic states, 2 runs (96 to 111 atoms): 69 to 125 s each on 16 vCPUs (Intel Xeon).", "searches for saddles and their ends with a learned potential, and not DFT (111 atoms): 46 s on one shared H100.", "rev-vdW-DF2 force constants of an adsorbate by finite differences in our DFT code, 3 runs (111 atoms): 478 to 669 s each on 16 vCPUs (AMD EPYC, Intel Xeon)."]}